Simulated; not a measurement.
{"formula": "LiBi3O4Cl2", "space_group": "Amm2", "property": "refractive index and optical absorption", "method": {"name": "r²SCAN by independent particles, moved to HSE06's gap, without excitons, local fields, phonons or spin–orbit coupling", "program": "dft", "known_error": "In our tests on 54 crystals with direct gaps over 1.2 eV, it missed the refractive index measured below the gap by 3% on average, while Abbe numbers were about a quarter too high, and absorption near the edge was often only half the measured."}, "notes": ["If p, d or f levels of Bi form a band edge, spin–orbit coupling mixes them, which can brighten a weak or forbidden transition, though not one that parity forbids, and can shrink the spread between polarisations.", "The onsets share the error of HSE06's gap. In our tests on 56 compounds of Tl, Pb or Bi, HSE06 without spin–orbit coupling missed the measured gap by 0.5 eV on average, and was usually too wide.", "The remaining notes are on the crystal's structure and ground state.", "With spin–orbit coupling a gap in r²SCAN is usually too narrow, so it needn't be nearer the real one than the gap without."], "caution": "Some of these results are doubtful; see the notes after them.", "values": {"refractive_index_at_long_wavelengths": 2.17, "electronic_permittivity": 4.71, "refractive_index_at_589_nm": 2.24, "refractive_index_at_589_nm_by_polarisation": {"along a": 2.28, "along b": 2.29, "along c": 2.16}, "birefringence_at_long_wavelengths": 0.113, "birefringence_at_589_nm": 0.126, "abbe_number": 22, "onset_of_direct_absorption_at_1_per_μm_eV": 4.11, "onset_above_band_gap_eV": 0.52, "onset_of_direct_absorption_at_10_per_μm_eV": 4.81, "direct_absorption_at_589_nm_per_μm": 0, "efficiency_of_an_ideal_solar_cell_0.5_μm_thick_by_direct_absorption_percent": 0.0}, "structure": {"cell": {"a": 5.453, "b": 5.458, "c": 12.173}, "sites": [["Li", "2a", 0, 0, 0], ["Bi", "2a", 0, 0, 0.3543], ["Bi", "2b", 0.5, 0, 0.5451], ["Bi", "2b", 0.5, 0, 0.8576], ["O", "8f", 0.2527, 0.2463, 0.45], ["Cl", "2a", 0, 0, 0.7127], ["Cl", "2b", 0.5, 0, 0.2026]], "relaxed_in": "r²SCAN", "starting_structure": "a calculated one from the Materials Project"}, "ground_state": {"method": "r²SCAN", "program": "dft", "energy_above_hull_meV_per_atom": 6, "magnetic_order": "none"}, "notes_on_the_results": {"notes": ["Every transition is moved up by 0.62 eV, which makes the least direct gap 3.97 eV, as in HSE06. The band gap in HSE06 is 3.59 eV, and without phonons nothing is absorbed between the two.", "The transition across r²SCAN's least direct gap, at Γ, is forbidden or nearly so: its Kane energy 2|p|²/m is under 0.01 eV. The first transition at that point whose mean Kane energy is 1 eV or more lies 0.04 eV higher.", "Some polarisation reaches 1 per μm at 4.03 eV, and at 4.71 eV all of them do, a spread of 0.68 eV. By axis, it is first reached at 4.49 eV along a, 4.71 eV along b and 4.03 eV along c.", "Up to 11 eV, the mean ε₂, smoothed by 0.1 eV, has a peak of 8.6 at 6.4 eV.", "Spin–orbit coupling, which is left out, narrows the least direct gap by 0.27 eV, and may move the onsets by as much. A solar cell's efficiency could be far from this one.", "The remaining notes are on the crystal's structure and ground state.", "The crystal lies 6 meV per atom above another structure of this formula, one from the Materials Project in space group Cmcm.", "Without spin–orbit coupling, a wide gap in r²SCAN of an oxide of Bi is typically within about 10% of the measured edge of absorption."]}, "run_times": {"this_property": ["HSE06 single point with band energies (10 atoms, 36 k-points, bands at 4 k-points): 21 s on 16 vCPUs (Intel Xeon).", "r²SCAN single point with independent-particle optics (10 atoms, 96 k-points, 48-point k-mesh for the optics, 80 bands, k·p interpolation between the k-points): 56 s on 4 vCPUs (Intel Xeon).", "r²SCAN single point with independent-particle optics (10 atoms, 96 k-points, 1 k-point for the optics, 18 empty bands): 23 s on 4 vCPUs (Intel Xeon).", "Together these used 11 vCPU-minutes."]}}